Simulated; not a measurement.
{"formula": "K2InBiO", "space_group": "P2_1/m", "property": "orbital make-up of the electronic states", "method": {"name": "r²SCAN+rVV10, with Löwdin's projections of the states", "program": "our DFT code", "known_error": "In our tests on 61 crystals, our DFT code and VASP agreed within 0.05 eV on a centre and 1 point on a share nine times in ten, but another choice of orbitals often changes a share by 10 to 60% of itself, and typically moves a centre by 0.1 eV, or by 0.3 for an early metal's d and 0.7 for a metal's p."}, "notes": ["Our DFT code projects the states on free atoms' orbitals, made orthogonal by Löwdin's method, and our own script averages over energy, so counts and shares are approximate.", "A shell's centre is the mean energy of the middle 80% of its filled states, over all its element's atoms, and its marks are the means around their 10% and 90% points. Its count includes its share of the bonds, so a formally empty shell has one too.", "Energies are from the valence-band top, and states are counted down to −12 eV, or −17 for K 3p, In 5s and Bi 6s. A shell may have gaps between its marks, so its centre is a mean and needn't be a level. Weight in a distant band can pull a mark far out, and the centre too.", "The shares of the highest filled and the lowest empty state are means over any states that are degenerate with them. Those within 0.3 eV can differ, since a flatter band nearby can outweigh that state.", "The rest of the states lies in shells that aren't named, such as most elements' outer s, or in no orbital, as between the atoms. At the lowest empty state it is so large that the named shells are a poor description. Most metals' empty p shells aren't projected on, so their neighbours' counts and shares take in part of that weight.", "These states are calculated without spin–orbit coupling, which would split Bi 6p and In 5p, and could mix or swap the make-up of the band edges.", "The remaining notes are on the crystal's structure and ground state.", "The ground state's two gaps alone don't show whether spin–orbit coupling has inverted the bands.", "Without spin–orbit coupling, the gap in r²SCAN+rVV10 of a compound of Pb, Bi or Po can be far wider than the real one, as it is in PbTe and Bi₂Te₃.", "With spin–orbit coupling a gap in r²SCAN+rVV10 is usually too narrow, unless the bands are inverted, so it needn't be nearer the real one than the gap without."], "caution": "Some of these results are doubtful; see the notes after them.", "values": {"filled_shells": {"K 3p": {"electrons_per_atom": 6.0, "centre_eV": -14.56, "lower_mark_eV": -14.9, "upper_mark_eV": -14.2}, "In 5s": {"electrons_per_atom": 1.0, "centre_eV": -5.4, "lower_mark_eV": -8.8, "upper_mark_eV": -4.1}, "In 5p": {"electrons_per_atom": 1.5, "centre_eV": -3.57, "lower_mark_eV": -10.6, "upper_mark_eV": -1.2}, "Bi 6s": {"electrons_per_atom": 1.7, "centre_eV": -10.5, "lower_mark_eV": -11.2, "upper_mark_eV": -6.9}, "Bi 6p": {"electrons_per_atom": 3.8, "centre_eV": -1.82, "lower_mark_eV": -4.6, "upper_mark_eV": -0.8}, "O 2p": {"electrons_per_atom": 5.2, "centre_eV": -2.48, "lower_mark_eV": -3.9, "upper_mark_eV": -1.4}}, "shares_within_0.3_eV_of_the_valence_band_top_percent": {"Bi 6p": 81, "In 5p": 11, "O 2p": 4, "the rest": 3}, "shares_within_0.3_eV_of_the_conduction_band_bottom_percent": {"In 5s": 31, "Bi 6p": 21, "Bi 6s": 8, "In 5p": 7, "O 2p": 6, "the rest": 27}, "shares_of_the_highest_filled_state_percent": {"Bi 6p": 84, "In 5p": 10, "O 2p": 4, "the rest": 2}, "shares_of_the_lowest_empty_state_percent": {"Bi 6s": 15, "Bi 6p": 14, "In 5s": 6, "O 2p": 2, "In 5p": 1, "the rest": 61}}, "structure": {"cell": {"a": 8.345, "b": 4.497, "c": 8.584, "beta": 113.28}, "sites": [["K", "2e", 0.0905, 0.25, 0.3904], ["K", "2e", 0.6423, 0.25, 0.2389], ["In", "2e", 0.1247, 0.25, 0.9319], ["Bi", "2e", 0.7278, 0.25, 0.8385], ["O", "2e", 0.1432, 0.25, 0.7019]], "relaxed_in": "r²SCAN+rVV10", "starting_structure": "a calculated one from the Alexandria database"}, "ground_state": {"method": "r²SCAN+rVV10", "program": "our DFT code", "energy_above_hull_meV_per_atom": 70, "magnetic_order": "none"}, "notes_on_the_results": {"notes": ["What a shell has below the lowest energy that is counted, as in the 2s bands of N, O and F, is left out, so its count can be short. That limit may run through a band here, so the marks and centres of In 5p may depend on it.", "The highest energy at which K 3p holds most of the states is −14.06 eV, and the next band begins 2.75 eV above that."]}, "run_times": {"this_property": ["Our DFT code, r²SCAN+rVV10 single point with density of states (10 atoms, 112 k-points, 728-point k-mesh for the density of states): 30 s on 16 vCPUs (Intel Xeon)."]}}